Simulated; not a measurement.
{"formula": "IrBi2", "space_group": "P2_1/c", "property": "Bader charges", "method": {"name": "r²SCAN+rVV10, with Bader's analysis of the density", "program": "our DFT code", "known_error": "In our tests on over 100 crystals, our DFT code's and VASP's mean charges of an element differed by 0.01 e in the median, and by about 0.3 e at most, in perchlorates, where our DFT code's match a calculation with all the electrons."}, "notes": ["A Bader charge is not an oxidation state: in a salt it's usually smaller, and in an alloy it also counts how the atoms share the space.", "Our own script averages the atoms' charges, and gives any maximum of the density on a bond between two like atoms of a non-metal or metalloid to those atoms.", "Electrons between the atoms, as in an electride, count as an atom's unless the density has a maximum there.", "The values leave out spin–orbit coupling."], "caution": "The crystal's structure or ground state is in some doubt; see the notes after the results.", "values": {"mean_charges_e": {"Ir": -0.77, "Bi": 0.38}, "mean_basin_volumes_Å3": {"Ir": 22.5, "Bi": 25.8}}, "structure": {"cell": {"a": 6.91, "b": 6.814, "c": 6.995, "beta": 115.94}, "sites": [["Ir", "4e", 0.228, 0.0014, 0.2105], ["Bi", "4e", 0.1541, 0.6396, 0.325], ["Bi", "4e", 0.3537, 0.1388, 0.622]], "relaxed_in": "r²SCAN+rVV10", "starting_structure": "a calculated one from the Materials Project"}, "ground_state": {"method": "r²SCAN+rVV10", "program": "our DFT code", "energy_above_hull_meV_per_atom": 0, "magnetic_order": "none"}, "notes_on_the_results": {"notes": ["The remaining notes are on the crystal's structure and ground state.", "The ground state's bands, in r²SCAN+rVV10, touch or overlap only slightly, and that functional can close a real gap.", "Spin–orbit coupling takes the ground state's density of states at the Fermi level from 0.07 to 0.05 per eV per atom."]}, "run_times": {"this_property": ["Our DFT code, r²SCAN+rVV10 single point with Bader charges (12 atoms, 300 k-points): 16 s on 16 vCPUs (AMD EPYC)."]}}